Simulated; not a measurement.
{"formula": "C16H14Cl2N2O2", "space_group": "P-1", "property": "band gap", "method": {"name": "HSE06, without phonons or spin–orbit coupling, but for the values that name the coupling", "program": "dft", "known_error": ""}, "notes": ["Coordinates of k are in the reciprocal axes of the conventional cell."], "structure": {"cell": {"a": 3.752, "b": 6.121, "c": 15.048, "alpha": 90.34, "beta": 88.77, "gamma": 88.62}, "sites": [["C", "2i", 0.0173, 0.2757, 0.1889], ["C", "2i", 0.016, 0.3343, 0.2787], ["C", "2i", 0.1153, 0.5819, 0.8737], ["C", "2i", 0.1332, 0.4602, 0.6929], ["C", "2i", 0.1509, 0.3986, 0.5995], ["C", "2i", 0.2496, 0.3773, 0.8465], ["C", "2i", 0.262, 0.3164, 0.7583], ["C", "2i", 0.3355, 0.1927, 0.5686], ["H", "2i", 0.1281, 0.1172, 0.1692], ["H", "2i", 0.1144, 0.6286, 0.9432], ["H", "2i", 0.1356, 0.268, 0.3962], ["H", "2i", 0.1389, 0.0681, 0.5559], ["H", "2i", 0.3691, 0.1563, 0.74], ["H", "2i", 0.4815, 0.2216, 0.5067], ["H", "2i", 0.4822, 0.8736, 0.3828], ["O", "2i", 0.1567, 0.1919, 0.3361], ["N", "2i", 0.0056, 0.4684, 0.4564], ["Cl", "2i", 0.4078, 0.1965, 0.9262]], "relaxed_in": "r²SCAN+rVV10", "starting_structure": "a measured one from the Crystallography Open Database"}, "values": {"band_gap_eV": 2.64, "gap_type": "indirect", "valence_top_at": "zone-boundary point k = (0, 0.5, 0)", "conduction_bottom_at": "zone-boundary point k = (0.5, 0.5, 0.5)", "least_direct_gap_eV": 2.73, "least_direct_gap_at": "zone-boundary point k = (0.5, 0.5, 0)", "band_gap_with_spin_orbit_eV": 2.64}, "ground_state": {"method": "r²SCAN+rVV10", "program": "dft", "energy_above_hull_meV_per_atom": 289, "band_gap_eV": 2.0, "magnetic_order": "none"}, "notes_on_the_results": {"notes": ["Spin–orbit coupling doesn't change the gap in r²SCAN on this structure, and so is taken not to change HSE06's.", "The remaining notes are on the crystal's structure and ground state.", "Its volume ends 7% smaller than in the measured structure from which it began. The calculation leaves out thermal and zero-point expansion."]}, "run_times": {"this_property": ["HSE06 single point with band energies (36 atoms, 24 k-points, bands at 5 k-points): 22 s on 16 vCPUs (AMD EPYC).", "r²SCAN single point, 2 runs (36 atoms): 6 s (24 k-points) and 12 s (108 k-points) on 16 vCPUs (AMD EPYC).", "r²SCAN single point with band energies, 3 runs (36 atoms, 24 k-points): from 5 s (bands at 15 k-points) to 12 s (bands at 104 k-points) on 16 vCPUs (AMD EPYC), summing to 27 s.", "r²SCAN+SOC single point with band energies (36 atoms, 24 k-points, with a search for the band edges over many further k-points): 18 s on 16 vCPUs (AMD EPYC).", "Together these used 23 vCPU-minutes.", "Of these, the runs added for a study of the band edges with spin–orbit coupling (methods run: r²SCAN, r²SCAN+SOC) used 17 vCPU-minutes.", "A calculation may also rest on runs that weren't added for it."]}}